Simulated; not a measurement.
{"formula": "Sr5Pt2Ag2", "space_group": "Cmce", "property": "orbital make-up of the electronic states", "method": {"name": "r²SCAN, with Löwdin's projections of the states", "program": "our DFT code", "known_error": "In our tests on 61 crystals, our DFT code and VASP agreed within 0.05 eV on a centre and 1 point on a share nine times in ten, but another choice of orbitals often changes a share by 10 to 60% of itself, and typically moves a centre by 0.1 eV, or by 0.3 for an early metal's d and 0.7 for a metal's p."}, "notes": ["Our DFT code projects the states on free atoms' orbitals, made orthogonal by Löwdin's method, and our own script averages over energy, so counts and shares are approximate.", "A shell's centre is the mean energy of the middle 80% of its filled states, over all its element's atoms, and its marks are the means around their 10% and 90% points. Its count includes its share of the bonds, so a formally empty shell has one too.", "Energies are from the Fermi level, and states are counted down to −12 eV. A shell may have gaps between its marks, so its centre is a mean and needn't be a level. Weight in a distant band can pull a mark far out, and the centre too.", "Densities of states are of both spins, and are converged to about 5%, except beside narrow peaks and in dips. Those at the Fermi level are averaged over about 0.1 eV, so beside a steep edge they take in its tail.", "The rest of the states lies in shells that aren't named, such as most elements' outer s, or in no orbital, as between the atoms. Most metals' empty p shells aren't projected on, so their neighbours' counts and shares take in part of that weight.", "The empty d shell of Sr is projected on for the shares, and not for the counts.", "The d shell of Sr is wide enough to take in part of the neighbours' states, so its weight at the Fermi level can be too high.", "These states are calculated without spin–orbit coupling, which would split Pt 5d."], "structure": {"cell": {"a": 16.303, "b": 8.21, "c": 8.217}, "sites": [["Sr", "4a", 0, 0, 0], ["Sr", "16g", 0.1282, 0.1709, 0.3315], ["Pt", "8f", 0, 0.1218, 0.6225], ["Ag", "8d", 0.2076, 0, 0]], "relaxed_in": "r²SCAN", "starting_structure": "a calculated one from the Alexandria database"}, "values": {"filled_shells": {"Pt 5d": {"electrons_per_atom": 9.5, "centre_eV": -2.76, "lower_mark_eV": -3.4, "upper_mark_eV": -1.9}, "Ag 4d": {"electrons_per_atom": 9.9, "centre_eV": -5.04, "lower_mark_eV": -5.1, "upper_mark_eV": -4.9}}, "states_at_the_fermi_level_per_eV_per_atom": 0.46, "mean_states_per_eV_per_atom_in_ranges_from_the_fermi_level": {"−1.5 to 0 eV": 0.31, "−0.3 to 0 eV": 0.41, "0 to 0.3 eV": 0.49, "0 to 1.5 eV": 0.76}, "shares_at_the_fermi_level_percent": {"Sr 4d": 57, "Pt 5d": 6, "Ag 4d": 1, "the rest": 37}, "states_at_the_fermi_level_per_eV_per_atom_of_its_element": {"Sr 4d": 0.47, "Pt 5d": 0.12, "Ag 4d": 0.016}}, "ground_state": {"method": "r²SCAN", "program": "our DFT code", "energy_above_hull_meV_per_atom": 38, "magnetic_order": "none"}, "notes_on_the_results": {"notes": ["Within 1.5 eV of the Fermi level the density of states, per eV and atom and averaged over about 0.1 eV, is highest (1.40) at the upper end of that range. Unaveraged, it is under 0.002, as in a gap or a very light band, from about −1.48 to −1.18 eV."]}, "run_times": {"this_property": ["Our DFT code, r²SCAN single point with density of states, 2 runs (18 atoms, 5×5×5 k-mesh, 648-point k-mesh for the density of states): 82 to 88 s each on 16 vCPUs (Intel Xeon).", "Of these, the runs added for the analysis of the shells (methods run: r²SCAN) used 23 vCPU-minutes.", "Of these, the runs added for the analysis of the Fermi level (methods run: r²SCAN) used 22 vCPU-minutes.", "A calculation may also rest on runs that weren't added for it."]}}